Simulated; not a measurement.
{"formula": "LiYOSe", "space_group": "P4/nmm", "property": "band gap", "method": {"name": "HSE06, without phonons or spin–orbit coupling, but for the values that name the coupling", "program": "dft", "known_error": "In our tests on 150 semiconductors to which it gave 1 to 4 eV, HSE06 missed the measured gap by 0.3 eV on average, and was up to about 1 eV too narrow in ionic ones."}, "notes": ["HSE06's band edges were sought on its k-mesh, at points where the ground state's bands lie at or near their edges, and where its own levels pointed to a narrower gap. So a place that symmetry doesn't fix is usually taken from those bands, and is only rough.", "In our tests on 16 gaps under 4 eV, HSE06 with the coupling was 0.2 eV narrower than measured on average, and it can be 1 eV narrower in an ionic crystal.", "Coordinates of k are in the reciprocal axes of the conventional cell."], "values": {"band_gap_eV": 3.54, "gap_type": "indirect", "valence_top_at": "near k = (0.23, 0, 0)", "conduction_bottom_at": "Γ", "least_direct_gap_eV": 3.58, "least_direct_gap_at": "Γ", "band_gap_with_spin_orbit_eV": 3.45}, "structure": {"origin_choice": 2, "cell": {"a": 3.901, "c": 8.893}, "sites": [["Li", "2a", 0.75, 0.25, 0], ["Y", "2c", 0.25, 0.25, 0.3768], ["O", "2b", 0.75, 0.25, 0.5], ["Se", "2c", 0.25, 0.25, 0.8202]], "relaxed_in": "r²SCAN", "starting_structure": "a calculated one, made by putting other elements into a structure from the Materials Project or the Crystallography Open Database and relaxing it with the learned potential PET-OMat"}, "ground_state": {"method": "r²SCAN", "program": "dft", "energy_above_hull_meV_per_atom": 23, "band_gap_eV": 3.21, "magnetic_order": "none"}, "notes_on_the_results": {"notes": ["The gap with spin–orbit coupling is HSE06's, less the 0.09 eV that the coupling takes from the gap in r²SCAN on this structure."]}, "run_times": {"this_property": ["HSE06 single point with band energies (8 atoms, 75 k-points, bands at 6 k-points): 16 s on 16 vCPUs (Intel Xeon).", "r²SCAN+SOC single point with band energies (8 atoms, 64 k-points, with a search for the band edges over many further k-points): 7 s on 16 vCPUs (Intel Xeon).", "Together these used 6.1 vCPU-minutes.", "Of these, the runs added for a study of the band edges with spin–orbit coupling (methods run: r²SCAN+SOC) used 1.9 vCPU-minutes.", "A calculation may also rest on runs that weren't added for it."]}}